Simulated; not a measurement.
{"step": "AlH3* → AlH2* + H*", "face": "Al₃Ta(110)", "about": "Part of a network of reactions for the thermal atomic layer deposition of Al3Ta on itself. The slab was cut from the crystal at rev-vdW-DF2's lattice (a = 3.846, c = 8.550 Å), and is 8.1 Å thick, with its lowest 57% of atoms held and Al outermost. In rev-vdW-DF2 it had the lowest surface energy of 23 endings of 9 low-index faces that aren't polar, each in its smallest cell, at chemical potentials midway between those of the film's equilibria with its two neighbouring solids. In rev-vdW-DF2's tests of this slab with Cl, CO and an adatom, a finer k-mesh than the energies' moved an energy of adsorption by up to 0.01 eV (0.7%), a wider cell (where the site was the same) by 0.01 eV (0.6%), and more held layers by 0.04 eV (2.3%), where the percentages are of those energies' mean size.", "method": "Plane-wave PAW DFT in our DFT code. rev-vdW-DF2 made the structures and vibrations, from starts that learned potentials proposed, and r²SCAN+rVV10, optB88-vdW and RPBE are single points on those structures. optB88-vdW is close kin to rev-vdW-DF2, so their agreement shows little, and RPBE has no dispersion, so it binds large fragments too weakly. A star marks what is adsorbed. Each fragment is alone in its cell on a clean face, where a film that grows is crowded and rough. Energies are electronic, with no zero-point energy unless they say so. The slab is Al66Ta18, with its lowest 48 atoms held, in a cell of 1.40 nm² by 25 Å, with a dipole correction. Its k-mesh is 2×2 shifted for structures and 3×3 for energies, which are extrapolated from a Gaussian smearing of 0.2 eV. Each energy had a search for lower electronic states. rev-vdW-DF2's also tested for a magnet, and the other methods have spin only where it found one. Wavenumbers are with the slab held still, so by the reduced mass the stretch of a bond to one of its atoms is too low, by up to about half where that atom is much the lighter. Reactants and products are each at their lowest found, and apart, from runs that aren't among those timed here. Free molecules and solids were relaxed in rev-vdW-DF2 too, in cells and meshes of their own, and each method has one cutoff for them and the slab. Atoms count as bonded within 1.22 times the sum of their covalent radii plus 0.1 Å, and hollows of different stacking aren't told apart.", "search": "The learned potential PET-MAD began 18 scans and 40 guesses with the bonds half made, and refined the lowest, which it also tried at 24 other places. Another learned potential climbed from 32 copies of the lowest tops. DFT tried 2 of the lowest paths, and a lower one may exist. Moves between sites and conformers are taken to be faster than the step. One calculator jumped between all these structures, which is the likely cause of any warning on its trajectory's energy.", "known_errors": ["Against 15 barriers of small molecules on Ru, Rh, Ir and NiAl, derived from measurements (three are those of functionals that match molecular beams, one of them RPBE), the mean absolute error was 0.41 eV (46% of the mean size) in rev-vdW-DF2, 0.50 (55%) in r²SCAN+rVV10, 0.35 (39%) in optB88-vdW and 0.16 (18%) in RPBE. On average rev-vdW-DF2 put the 7 from the gas 0.56 eV (77%) too low, the 5 splittings on the surface 0.29 eV (31%) too low and the 3 recombinations 0.28 eV (22%) too high. In rev-vdW-DF2, 29 differences between them of over 0.2 eV (0.87 on average) were 58% off, and 86% had the right sign. So rev-vdW-DF2 missed our pass mark (0.2 eV and 25%, with differences under 50% off and 85% right in sign). RPBE met it. Trends between faces are barely tested. No measured case had a halogen, a precursor or a large ligand, or was on Mo or a silicide.", "In all 26 whole reactions that were checked against tabulated enthalpies (of metal halides, carbonyls and RuO₄), all four methods put the way from the gaseous precursor to the film too far uphill, by a mean 1.6 to 1.9 eV a molecule (47% to 57% of the mean size). Their spread doesn't show this error, and how it's shared among the steps is unknown.", "A random 162 steps were searched again on PET-MAD alone, about three times as hard and from another seed. In rev-vdW-DF2 its top was over 0.1 eV lower (about 14% of a typical barrier) in 24, and that much higher in 11. Only 10 of the lower ones were converged saddles that lead to the products, and those were at most 0.5 eV lower.", "As a test of the program alone, VASP made r²SCAN+rVV10 single points on the same structures for 1099 steps of smaller fragments without spin. Its barriers differed from our DFT code's by a mean 0.004 eV (0.6% of their mean size), and by at most 0.03."], "outcome": "The top is a saddle that was converged on DFT's forces, with a negative curvature along its mode. DFT relaxations from its two sides gave the structures before and after it. Those could stop at 0.05 eV/Å, so either may be a shelf and no true minimum.", "top_above_the_reactants_eV": {"rev-vdW-DF2": 0.55, "r²SCAN+rVV10": 0.62, "optB88-vdW": 0.58, "RPBE": 0.55, "range": "0.07 eV, 12% of their mean size (0.07 eV without RPBE)"}, "top_above_the_free_molecule_eV": {"rev-vdW-DF2": -1.6, "r²SCAN+rVV10": -1.81, "optB88-vdW": -1.51, "RPBE": -1.23, "range": "0.58 eV, 38% of their mean size (0.30 eV without RPBE)", "signs": "agree"}, "reaction_energy_eV": {"rev-vdW-DF2": 0.69, "r²SCAN+rVV10": 0.76, "optB88-vdW": 0.72, "RPBE": 0.68, "range": "0.08 eV, 11% of their mean size (0.07 eV without RPBE)", "signs": "agree"}, "rates": {"about": "By transition-state theory, at kT/h over the highest in free energy of the top and the two sides, with no tunnelling, diffusion or count of equivalent paths. Where two fragments meet, a constant is per site, and is to be multiplied by both coverages. The adsorbate's atoms vibrate harmonically on a rigid slab, with imaginary modes and those under 50 cm⁻¹ raised to that, which understates the entropy of what is loosely bound.", "°C": [200, 300, 400], "forward": {"rev-vdW-DF2_zero_point_change_to_the_top_eV": -0.08, "rev-vdW-DF2_prefactor_over_the_top_at_300_°C_per_s": "1.7e+13", "log10_rate_constant_per_s": {"rev-vdW-DF2": [6.5, 7.8, 8.8], "r²SCAN+rVV10": [5.8, 7.2, 8.2], "optB88-vdW": [6.2, 7.6, 8.6], "RPBE": [6.6, 7.9, 8.8], "range": [0.8, 0.7, 0.6], "range_without_RPBE": [0.7, 0.6, 0.6]}}, "backward": "In every method its free energy only falls, so it's at the theory's ceiling of kT/h, about 1e13 per s.", "from_the_gas": {"about": "Of an ideal gas that is trapped at every collision, and then either leaves or takes this step, on 15 sites a nm².", "collisions_per_site_and_s_at_10_Pa": [15000.0, 13000.0, 12000.0], "log10_chance_per_collision": {"rev-vdW-DF2": [0.0, 0.0, 0.0], "r²SCAN+rVV10": [0.0, 0.0, 0.0], "optB88-vdW": [0.0, 0.0, 0.0], "RPBE": [0.0, 0.0, 0.0], "range": [0.0, 0.0, 0.0], "range_without_RPBE": [0.0, 0.0, 0.0]}}}, "in_rev-vdW-DF2": {"apart": {"AlH3*": "Al to 2 Al and 1 Ta; H to 1 Al (×2)", "AlH2*": "Al to 3 Al and 1 Ta; H to 1 Al", "H*": "H to 2 Al"}, "along_the_path": {"before": {"eV_against_the_top_on_the_structures_mesh": -0.44, "parting_Al1–H3_Å": 1.79, "bonded": "Al to 4 Al and 1 Ta; H to 1 Al (×2)"}, "top": {"eV_against_the_top_on_the_structures_mesh": 0.0, "parting_Al1–H3_Å": 2.68, "bonded": "Al to 4 Al and 1 Ta; H to 1 Al (×2)"}, "after": {"eV_against_the_top_on_the_structures_mesh": -0.08, "parting_Al1–H3_Å": 2.91, "bonded": "Al to 3 Al and 1 Ta; H to 2 Al; H to 1 Al"}}, "at_the_top": {"bonds_to_the_slab_Å": {"Al1–Al(s)": [2.65, 2.9, 2.95, 3.12], "Al1–Ta(s)": [2.66], "H3–Al(s)": [1.68], "H4–Al(s)": [1.75]}, "own_bonds_Å": {"Al1–H2": 1.59, "Al1–H4": 1.82}, "bader_charge_e": -1.04, "bader_charges_e": {"Al1": 1.27, "H2": -0.69, "H3": -0.77, "H4": -0.85}, "work_function_eV": {"clean": 4.01, "with_it": 4.32}, "d_band_centre_of_the_bonded_atoms_when_clean_eV": 0.47, "largest_move_of_a_slab_atom_Å": 0.21, "wavenumbers_cm-1": "376i 114 196 275 347 468 495 563 1093 1306 1466 1847", "structure_Å": "Al1 0.00 0.00 1.36; H2 -0.57 0.28 2.82; H3 0.20 2.67 1.51; H4 1.13 -1.37 1.75; Ta(s) -0.23 0.19 -1.28; Al(s) -1.55 2.34 0.00; Al(s) 1.20 -2.02 0.12; Al(s) 1.19 2.43 0.17; Al(s) -1.59 -1.98 -0.04"}}, "notes": ["No barrier was sought between the gas and its adsorbed state.", "In rev-vdW-DF2, r²SCAN+rVV10, optB88-vdW, RPBE the top lies below the reactants or the products, so the barrier is only the rise to the higher of those."], "run_times": ["a search for a fragment's poses with the learned potential PET-MAD (88 atoms): 132 s on 16 vCPUs (Intel Xeon).", "a search for a step's saddles with the learned potential PET-MAD (88 atoms): 429 s on 16 vCPUs (AMD EPYC).", "rev-vdW-DF2 search for a saddle and its ends in our DFT code, with the learned potential PET-MAD choosing the steps (88 atoms): 635 s on 16 vCPUs (Intel Xeon).", "rev-vdW-DF2 relaxation of a slab in our DFT code (84 atoms): 35 s on 16 vCPUs (AMD EPYC).", "rev-vdW-DF2 single point on a slab in our DFT code, with a search for lower electronic states, 3 runs (84 to 88 atoms): 18 to 427 s each on 16 vCPUs (AMD EPYC).", "r²SCAN+rVV10 single point on a slab in our DFT code, with a search for lower electronic states, 2 runs (84 to 88 atoms): 126 to 200 s each on 16 vCPUs (AMD EPYC, Intel Xeon).", "optB88-vdW single point on a slab in our DFT code, with a search for lower electronic states, 2 runs (84 to 88 atoms): 29 to 56 s each on 16 vCPUs (AMD EPYC).", "RPBE single point on a slab in our DFT code, with a search for lower electronic states, 2 runs (84 to 88 atoms): 28 to 42 s each on 16 vCPUs (AMD EPYC).", "searches for saddles and their ends with a learned potential, and not DFT (88 atoms): 20 s on one shared H100.", "rev-vdW-DF2 force constants of an adsorbate by finite differences in our DFT code (88 atoms): 413 s on 16 vCPUs (Intel Xeon)."]}